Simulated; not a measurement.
{"formula": "BaNi2V2O8", "space_group": "R-3", "property": "magnetic ground state among collinear orders", "method": {"name": "r²SCAN+U (U = 2.4 eV on Ni and 1 eV on V)", "program": "dft", "known_error": "On oxides and halides with a U in our tests, it told rightly whether a magnet has a net moment or is an antiferromagnet in 158 of 184, missed measured ordered moments by 0.3 μB on average, and gave an order to 10 of 11 that really have none."}, "notes": ["The moments are spins alone, and a site's is that within a sphere whose radius is about 0.4 of its atom's shortest bond.", "In our tests on oxides of divalent Mn or Ni, the gap in r²SCAN with a U was mostly too narrow, by up to 1.8 eV."], "caution": "Some of these results are doubtful; see the notes after them.", "structure": {"cell": {"a": 5.021, "c": 22.643}, "sites": [["Ba", "3a", 0, 0, 0], ["Ni", "6c", 0, 0, 0.1694], ["V", "6c", 0, 0, 0.425], ["O", "6c", 0, 0, 0.3516], ["O", "18f", 0.0028, 0.3448, 0.781]], "relaxed_in": "r²SCAN+U (U = 2.4 eV on Ni and 1 eV on V)", "starting_structure": "a measured one from the Crystallography Open Database"}, "values": {"magnetic_order": "antiferromagnetic", "kind_of_order_is_decided_in_this_method": true, "net_moment_μB_per_formula_unit": 0.0, "site_moments_μB": {"Ni": [1.68, -1.68]}, "list_of_orders": [{"order": "the ground state's order (spins opposed in all of the Ni–Ni pairs at 2.90 Å and all at 7.67 Å)", "energy_meV_per_magnetic_atom": -24}, {"order": "spins opposed in all of the Ni–Ni pairs at 2.90 Å and none at 7.67 Å", "energy_meV_per_magnetic_atom": -24}, {"order": "spins opposed in 2/3 of the Ni–Ni pairs at 2.90 Å and all at 7.67 Å", "energy_meV_per_magnetic_atom": -16.9}, {"order": "spins opposed in 2/3 of the Ni–Ni pairs at 2.90 Å and none at 7.67 Å", "energy_meV_per_magnetic_atom": -16.9}, {"order": "parallel spins", "energy_meV_per_magnetic_atom": 0}]}, "measured": ["The measured magnetic order of its Ni atoms is antiferromagnetic, by neutron diffraction, at low temperature (Rogado et al., Physical Review B, 2002).", "The measured ordered moment of its Ni atoms is 1.55 μB, at 8 K, by neutron diffraction, on a powder (Rogado et al., Physical Review B, 2002).", "A real order can be non-collinear, or repeat over a longer distance than any of the few arrangements that are calculated.", "An ordered moment that is measured by neutrons includes the orbital part, and in an antiferromagnet is lowered by zero-point fluctuations of the spins, while a calculated one is the spin within a sphere."], "ground_state": {"method": "r²SCAN+U", "program": "dft", "energy_above_hull_meV_per_atom": 0}, "notes_on_the_results": {"notes": ["By their coarse meshes of k-points, the list's energies can be several meV off.", "Spins are opposed in all of the Ni–Ni pairs at 2.90 Å. The spins form alternating (101) layers, 1.4 to 2.8 Å apart.", "This is the lowest state found from nine collinear starts. The list's distances and energies, per Ni, are from rougher runs with fewer k-points, on the structure relaxed from parallel spins. With the full k-points, and relaxed only where that promised a gain, this state lies 24 meV per Ni below parallel spins. The list leaves out further states, from −8.1 up."]}}